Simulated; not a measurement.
{"formula": "Nb2CoB2", "space_group": "Immm", "property": "optical response and colour of a metal", "method": {"name": "r²SCAN", "program": "our DFT code", "known_error": "In our tests on 21 metals, its reflectance near 633 nm missed the measured one by 4 percentage points in the median, but by 19 to 28 in copper, TiN and AuAl₂, and in an earlier test by 38 in VN."}, "notes": ["The spectrum is that of independent particles, without local fields or spin–orbit coupling. The free electrons' damping isn't calculated, but taken as 0.1 eV. The transitions between bands are smeared by 0.1 eV, and their lifetimes, which would smooth peaks and dips, are left out.", "A reflectance is a flat surface's at normal incidence, and the colour is that of its mirror reflection in daylight. They and ε are means over polarisations. The film is free-standing and has that mean ε, and the sunlight is AM1.5G. The sphere is far smaller than the wavelength, and a value for a range is a mean over photon energy.", "These are the figures of the magnetic order that is given, and can change much with that order. The plasma energy and colour can be far off if the moments are false. Its magnetic order, with its orbitals, has less symmetry than the structure, and so adds to any difference between polarisations. Domains, or warmth, would average that part out.", "The lowest plasmon is taken as the first energy at which ε₁ rises through zero with an ε₂ under 2, or under 5 if that zero is sharp. The strongest peak of energy loss can lie far higher. Over 8 eV ε₁ often grazes zero, so the plasmon can be many eV wide, and another zero could have counted. Its energy hasn't been tested against measurement.", "The remaining notes are on the crystal's structure and ground state.", "r²SCAN puts the magnetic metals Cr, Fe and Co too low in energy beside many of their compounds, so one that has been made can seem unstable, most of all where that element is among its competing phases.", "r²SCAN can give a metal moments that are too large, or that the real one lacks, and can choose the wrong order."], "structure": {"cell": {"a": 3.249, "b": 4.669, "c": 7.296}, "sites": [["Nb", "4i", 0, 0, 0.2923], ["Co", "2b", 0, 0.5, 0.5], ["B", "4g", 0, 0.2997, 0]], "relaxed_in": "r²SCAN", "starting_structure": "a calculated one, made by putting other elements into a structure from the Materials Project or the Crystallography Open Database and relaxing it with the learned potential PET-OMat"}, "values": {"unscreened_plasma_energy_of_free_electrons_eV": 3.1, "polarisation_of_plasmon_and_onset": "along a", "lowest_plasmon_eV": 22.27, "interband_onset_eV": null, "reflectance_percent": {"450 nm": 47, "550 nm": 52, "633 nm": 52, "650 nm": 53}, "permittivity_at_633_nm": {"ε1": 3.1, "ε2": 21}, "interband_ε2": {"0.5 eV": 90, "0.75 eV": 70, "1 eV": 48, "1.25 eV": 33, "1.5 eV": 27, "2 eV": 21, "3 eV": 17, "5 eV": 12}, "colour_CIELAB": {"L*": 77, "a*": -1, "b*": 4, "C*": 4}, "sunlight_absorbed_by_an_opaque_piece_percent": 42, "daylight_through_a_10_nm_film_percent": 22, "width_of_hyperbolic_range_eV": null, "absorption_of_a_small_sphere_in_water_um2_per_um3": {"400 to 700 nm": 12, "700 to 1350 nm": 4.7}, "mean_interband_ε2_from_800_to_2500_nm": 51}, "ground_state": {"method": "r²SCAN", "program": "our DFT code", "energy_above_hull_meV_per_atom": 42, "magnetic_order": "antiferromagnetic"}, "repeats": [{"of": "a metal's optical spectrum", "report": ["Where the record gives no value, any figure that this repeat has for it isn't a value either.", "Optical spectrum by independent particles, in VASP with r²SCAN, on the structure that r²SCAN relaxed in our DFT code, without local fields or spin–orbit coupling. It takes from our DFT code what the highest bands add to ε₁. The free electrons' damping isn't calculated, but taken as 0.1 eV. VASP smears the transitions by 0.25 eV, against 0.1 in our DFT code, so more of the lowest ones' absorption can show at 0.5 eV.", "The free electrons' plasma energy is 3.14 eV (3.6 along a, 2.8 along b and 2.9 along c). The plasmon is given for light polarised along a, where the crystal conducts best. That polarisation's ε₁ first rises through zero at 1.97 eV, but with an ε₂ of 21 that is too damped to count as a plasmon. The lowest zero that is sharp, or has little loss, is the plasmon at 22.15 eV.", "The transitions between bands give a mean ε₂ of 91 at 0.5 eV, 49 at 1 eV, 21 at 2 eV, 17 at 3 eV and 12 at 5 eV. For light polarised along a, their ε₂ is already over 1 at 0.3 eV, the lowest energy that is looked at, so no onset is given. A clear window, in which it stays under 1 just above the plasmon, is looked for only where the plasmon lies under 5 eV.", "At 633 nm (1.96 eV) the mean ε is 2.7 + 21i, which carries no surface plasmon at this wavelength, so that the quality −ε₁/ε₂ counts as 0, and a flat surface reflects 53%, as a mean over polarisations. By axis it reflects 55% along a, 53% along b and 50% along c, a contrast of 5 points.", "It reflects 48% at 450 nm, 52% at 550 nm and 53% at 650 nm. In daylight that is a lightness L* of 77, with a* = 0 (red is positive and green negative) and b* = 3 (yellow is positive and blue negative), for a chroma of 3.", "An opaque piece absorbs 42% of sunlight (AM1.5G), and a free film 10 nm thick, with its ε averaged over directions, would pass 22% of daylight.", "A sphere of it in water, far smaller than the wavelength, has a cross-section for absorption, in μm² for each μm³, of 12 from 400 to 700 nm and 4.6 from 700 to 1350 nm, as means over photon energy. It has no strong, clear peak between 0.5 and 5 eV, but rises to 40 by 5 eV. The sphere's plasmon needs ε₁ near −3.5 and a small ε₂.", "From 800 to 2500 nm the transitions between bands give a mean ε₂ of 51. Within that range their ε₂ is 91 at 0.5 eV, 68 at 0.75 eV, 49 at 1 eV, 35 at 1.25 eV and 28 at 1.5 eV.", "From 0.3 eV, the lowest energy that is looked at, to 1.97 eV, ε₁ is negative for one polarisation and positive for another, and that is the widest of several such stretches. But to count as hyperbolic it has to be larger in size than ε₂ in both, and no such range is 0.05 eV wide. Within that stretch it comes nearest at 0.30 eV, where ε is −24 + 166i along a, 16 + 121i along b and 4.2 + 102i along c.", "These values are from the mean of the spectra on several k-meshes, whose plasma energies are 3.1, 3.2 and 3.2 eV."]}], "notes_on_the_results": {"notes": ["The free electrons' plasma energy is 3.10 eV (3.7 along a, 2.6 along b and 2.9 along c). The plasmon is given for light polarised along a, where the crystal conducts best. That polarisation's ε₁ first rises through zero at 1.80 eV, but with an ε₂ of 21 that is too damped to count as a plasmon. The lowest zero that is sharp, or has little loss, is the plasmon at 22.27 eV.", "For light polarised along a, the ε₂ of the transitions between bands is already over 1 at 0.3 eV, the lowest energy that is looked at, so no onset is given. A clear window, in which it stays under 1 just above the plasmon, is looked for only where the plasmon lies under 5 eV.", "At 633 nm, depending on the polarisation, it reflects 54% along a, 52% along b and 50% along c, a contrast of 5 points by the unrounded values.", "The absorption of a small sphere of it in water has no strong, clear peak between 0.5 and 5 eV, but rises to 40 μm² per μm³ by 5 eV. The sphere's plasmon needs ε₁ near −3.5 and a small ε₂.", "From 4.42 eV to 5.58 eV, ε₁ is negative for one polarisation and positive for another, and that is the widest of several such stretches. But to count as hyperbolic it has to be larger in size than ε₂ in both, and no such range is 0.05 eV wide. Within that stretch it comes nearest at 5.12 eV, where ε is −2.0 + 13i along a, 0.60 + 13i along b and 1.6 + 11i along c.", "The order of its spins splits polarisations that the structure makes alike, so its contrast between polarisations and any hyperbolic range may owe something to that order, and aren't given as values."]}, "run_times": {"this_property": ["Our DFT code, r²SCAN single point with independent-particle optics (10 atoms, 960 k-points, 240-point k-mesh for the optics, 117 bands, k·p interpolation between the k-points, spin-polarised): 95 s on 16 vCPUs (Intel Xeon)."]}}